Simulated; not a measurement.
{"formula": "YMgSi2", "space_group": "Pnma", "property": "plasma frequency and Fermi velocity", "method": {"name": "r²SCAN", "program": "The DFT code and BoltzTraP2 26.3.1", "known_error": "In our tests on 28 metals, its plasma frequencies missed the measured ones by 13% in the median and were mostly too high, most of all in the magnets Fe and FeSn, at 1.7 and 2.6 times the measured."}, "notes": ["BoltzTraP2 interpolated the bands from 780 irreducible k-points. The sums over the Fermi surface are at 300 K, without spin–orbit coupling. The plasma frequency is Drude's, unscreened. All electrons are taken to have one mean free path λ, which isn't calculated. Correlations that make electrons heavier are left out."], "caution": "The crystal's structure or ground state is in some doubt; see the notes after the results.", "structure": {"cell": {"a": 7.962, "b": 3.751, "c": 10.596}, "sites": [["Y", "4c", 0.1281, 0.25, 0.145], ["Mg", "4c", 0.4969, 0.25, 0.8906], ["Si", "4c", 0.165, 0.25, 0.8188], ["Si", "4c", 0.2508, 0.25, 0.4434]], "relaxed_in": "r²SCAN", "starting_structure": "a calculated one from the Alexandria database"}, "values": {"plasma_frequency_eV": 3.01, "rms_fermi_velocity_1e5_m_per_s": 5.29, "resistivity_times_mean_free_path_1e-16_ohm_m2": 29.9, "lowest_plasma_frequency_eV": 1.88, "highest_plasma_frequency_eV": 4.37, "resistivity_times_mean_free_path_along_best_axis_1e-16_ohm_m2": 15.4, "resistivity_times_mean_free_path_along_worst_axis_1e-16_ohm_m2": 68.5}, "ground_state": {"method": "r²SCAN", "program": "dft", "energy_above_hull_meV_per_atom": 80, "magnetic_order": "none"}, "notes_on_the_results": {"notes": ["The plasma frequency is 4.37 eV along b, 2.13 along a and 1.88 along c, with a root mean square of 3.01. On their own k-mesh, these sums have 0.25 states per eV and atom at the Fermi level.", "The resistivity times λ is 15.4 × 10⁻¹⁶ Ω m² along b, 48.7 along a and 68.5 along c, with a harmonic mean of 29.9.", "The remaining notes are on the crystal's structure and ground state.", "Another structure of this formula, one built by analogy with a form of CeMgSi₂, in space group I4_1/amd, lies 40 meV per atom below the crystal."]}, "run_times": {"this_property": ["r²SCAN single point with band energies, 7 runs (16 atoms, 144 k-points): from 8 s (bands at 320 k-points) to 49 s (bands at 780 k-points) on 16 vCPUs, summing to 2.8 min.", "BoltzTraP2, band interpolation and Boltzmann transport, 4 runs (16 atoms): from 3 s (9 bands, 54 irreducible k-points) to 8 s (10 bands, 780 irreducible k-points) on 4 vCPUs (AMD EPYC), summing to 19 s.", "Together these used 46 vCPU-minutes."]}}